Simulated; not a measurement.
{"formula": "PbO", "space_group": "Pbcm", "property": "point defect", "of": {"defect": "interstitial O"}, "method": {"name": "DD-RSH-CAM supercell at one k-point, with the atoms held where r²SCAN+rVV10 left them after a search in PBEsol, and corrected for its size", "program": "VASP 6.6.1, with our DFT code for the band gap and the permittivities, and pydefect 0.10.1 for the correction", "known_error": "This sort of defect wasn't checked systematically, but donors' levels deeper than 0.1 eV were 0.4 eV from measured ones on average, and anion vacancies' 0.2 eV."}, "notes": ["Charges from +2 to −2 were calculated, in a supercell of 64 atoms whose images lie 11.1 Å apart. There, at one mean-value k-point, away from Γ, VASP relaxed 18 defect structures with PBEsol, and then, with r²SCAN+rVV10, the best at each charge that the defect held. A relaxation stops, often at its first step in the second functional, once it is predicted to gain under 4 meV more in the first or 8 meV in the second, and that gain is counted. One that runs out of steps may have up to 50 meV left. The size correction (after Kumagai and Oba) uses a static permittivity of 9 to over 200 by axis.", "VASP then ran DD-RSH-CAM on six of the defect's structures and on the perfect cell, with the atoms held. Those are the states that were stable in r²SCAN or might become so, and the hybrid hasn't tested any other charge. The valence-band top is the perfect cell's highest level, moved by r²SCAN's step from its k-point to the true top, and the gap of 3.4 eV is DD-RSH-CAM's by our DFT code. These values leave out spin–orbit coupling, which narrows the ground state's gap by 0.12 eV. DD-RSH-CAM's share of exact exchange falls from 100% at short range to 16% at long range, which is the inverse of the crystal's electronic permittivity, and is half way between at 0.4 Å.", "Only the nearest neighbours are listed, so longer bonds may be left out.", "In our tests on nine oxides of Zn, Cd or main-group metals, DD-RSH-CAM's gap was always wider than the measured one, by 0.7 eV on average. So this gap may be too wide, and levels may lie nearer one edge or both than is given.", "The remaining notes are on the crystal's structure and ground state.", "The crystal's relaxation began in space group Pca2_1 with 8 atoms in the primitive cell, and ended within 0.03 Å of the higher symmetry of space group Pbcm.", "The gap in r²SCAN+rVV10 is typically 20 to 30% too narrow, by our tests.", "With spin–orbit coupling a gap in r²SCAN+rVV10 is usually too narrow, so it needn't be nearer the real one than the gap without."], "caution": "Some of these results are doubtful; see the notes after them.", "structure": {"cell": {"a": 5.93, "b": 5.508, "c": 4.706}, "sites": [["Pb", "4d", 0.2298, 0.0109, 0.25], ["O", "4d", 0.1329, 0.407, 0.25]], "relaxed_in": "r²SCAN+rVV10", "starting_structure": "a calculated one from the Materials Project"}, "values": {"host_band_gap_eV": 3.38, "stable_charges": [2, 0, -2], "transition_levels": [{"charges": "+2/0", "above_valence_band_eV": 1.02, "below_conduction_band_eV": 2.36}, {"charges": "0/-2", "above_valence_band_eV": 2.29, "below_conduction_band_eV": 1.09}]}, "ground_state": {"method": "r²SCAN+rVV10", "program": "our DFT code", "energy_above_hull_meV_per_atom": 0, "magnetic_order": "none"}, "notes_on_the_results": {"notes": ["As the Fermi level rises through the gap, the defect's charge goes from +2 to 0, then −2. (+2/0) lies 1.02 eV above the valence-band top and 2.36 eV below the conduction-band bottom. It takes more than one electron at once (negative U), and there the charge +1 lies 0.28 eV higher. (0/−2) lies 2.29 eV above the valence-band top and 1.09 eV below the conduction-band bottom. It takes more than one electron at once (negative U), and there the charge −1 lies 0.21 eV higher.", "Counting from the valence-band top, the study from r²SCAN+rVV10's energies, in HSE06's gap of 3.0 eV, has (+2/0) at 0.65 eV; (0/−2) at 1.77 eV. That puts (+2/0) 2.31 eV and (0/−2) 1.19 eV below HSE06's conduction-band bottom.", "At a charge of −2, it has 4 Pb at 2.34 Å and 2 O at 2.80 Å. At a charge of 0, it has 1 Pb at 2.02 Å. At a charge of +2, it has 2 Pb at 2.18 Å.", "At a charge of +2, DD-RSH-CAM leaves a force of 0.8 eV/Å, net of any in the perfect cell, on an atom, so that state might gain up to some tenths of an eV by relaxing."]}, "run_times": {"this_property": ["Our DFT code, r²SCAN DFPT permittivity and Born charges with their ground state (8 atoms, 96 k-points, further k-points of its own for the field's response): 15 s on 16 vCPUs (AMD EPYC).", "Our DFT code, RPA@r²SCAN dielectric matrix at one q-point with its ground state (8 atoms, 4 k-points, 641 empty bands, 150 eV screening cutoff): 17 s on 16 vCPUs (AMD EPYC).", "Our DFT code, DD-RSH-CAM single point (8 atoms, 64 k-points): 37 s on 16 vCPUs (AMD EPYC).", "Our DFT code, DD-RSH-CAM's screened stand-in single point with band energies (8 atoms, 64 k-points, bands at 5 k-points): 62 s on 16 vCPUs (AMD EPYC).", "Our DFT code, r²SCAN single point, 2 runs (8 atoms): 5 s (72 k-points) and 8 s (240 k-points) on 4 vCPUs (AMD EPYC 9R45).", "Our DFT code, r²SCAN single point with band energies, 4 runs (8 atoms): from 6 s (72 k-points, bands at 15 k-points) to 11 s (72 k-points, bands at 91 k-points) on 4 vCPUs, summing to 37 s.", "Our DFT code, r²SCAN single point with band energies (8 atoms, 72 k-points, bands at 49 k-points): 4 s on 16 vCPUs (AMD EPYC).", "Our DFT code, HSE06 single point with band energies (8 atoms, 64 k-points, bands at 5 k-points): 53 s on 16 vCPUs (AMD EPYC).", "Our DFT code, r²SCAN DFPT Γ-point phonons, permittivity and Born charges with their ground state (8 atoms, 96 k-points, further k-points of its own for the field's response): 1.8 min on 4 vCPUs (Intel Xeon Platinum 8375C).", "Our DFT code, r²SCAN DFPT Γ-point phonons with their ground state (8 atoms, 384 k-points): 72 s on 4 vCPUs (AMD EPYC 9R45).", "pydefect, finite-size charge corrections, 29 runs: 2 to 12 s each on 4 vCPUs, summing to 1.9 min.", "Its runs, timed or not, include those on the perfect crystal, and the semilocal search for the defect's structures."]}}